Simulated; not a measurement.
{"formula": "MoSi2", "space_group": "P6_222", "property": "phonon-limited carrier mobility", "of": {"carriers": "electrons"}, "method": {"name": "An attempt at the Boltzmann equation with all phonons and electron–phonon matrix elements in PBEsol at the structure given", "program": "ABINIT 10.8.3"}, "notes": ["The remaining notes are on the crystal's structure and ground state.", "A real form can lie above another if it is made at high pressure or temperature. DFT can also misrank two forms, as r²SCAN puts rutile above anatase, and hcp Co above bcc.", "In an intermetallic compound, boride, carbide or silicide of a transition metal, the gap in r²SCAN can be too wide as well as too narrow."], "caution": "Some of these results are doubtful; see the notes after them.", "values": {"drift_mobility_300K_cm2_per_V_s": null}, "structure": {"cell": {"a": 4.584, "c": 6.577}, "sites": [["Mo", "3c", 0.5, 0, 0], ["Si", "6i", 0.1639, 0.3278, 0]], "relaxed_in": "r²SCAN", "starting_structure": "a calculated one from the Materials Project"}, "ground_state": {"method": "r²SCAN", "program": "our DFT code", "energy_above_hull_meV_per_atom": 30, "magnetic_order": "none"}, "notes_on_the_results": {"notes": ["No value is given, since we calculate the scattering in PBEsol, in which this crystal's valence and conduction bands overlap or lie under 0.1 eV apart, or else meet once spin–orbit coupling is added.", "The remaining notes are on the crystal's structure and ground state.", "The crystal lies 30 meV per atom above another structure of this formula, a measured one (COD 1010282) in space group I4/mmm."], "on_the_method": {"known_error": "It leaves out defects, dopants, polarons and two-phonon scattering, and our tests, in which ten mobilities came out 0.7 to 3.2 times those measured, had no run that failed a check, as this one did."}}, "run_times": {"this_property": ["ABINIT, PBEsol search for band valleys with its ground state (9 atoms): 1.8 min on 32 vCPUs (Intel Xeon)."]}}